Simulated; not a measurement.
{"formula": "La6Ge2BiSe3", "space_group": "C2/m", "property": "plasma frequency and Fermi velocity", "method": {"name": "r²SCAN+rVV10", "program": "The DFT code and BoltzTraP2 26.3.1", "known_error": "In our tests on 28 metals, its plasma frequencies missed the measured ones by 13% in the median and were mostly too high, most of all in the magnets Fe and FeSn, at 1.7 and 2.6 times the measured."}, "notes": ["BoltzTraP2 interpolated the bands from 4057 irreducible k-points. The sums over the Fermi surface are at 300 K, without spin–orbit coupling. The plasma frequency is Drude's, unscreened. All electrons are taken to have one mean free path λ, which isn't calculated. Correlations that make electrons heavier are left out."], "structure": {"cell": {"a": 19.212, "b": 4.429, "c": 8.84, "beta": 102.52}, "sites": [["La", "4i", 0.1697, 0, 0.5782], ["La", "4i", 0.1712, 0, 0.0965], ["La", "4i", 0.4955, 0, 0.7379], ["Ge", "4i", 0.3332, 0, 0.666], ["Bi", "2a", 0, 0, 0], ["Se", "2c", 0, 0, 0.5], ["Se", "4i", 0.3355, 0, 0.1664]], "relaxed_in": "r²SCAN+rVV10", "starting_structure": "a calculated one from the Alexandria database"}, "values": {"plasma_frequency_eV": 2.63, "rms_fermi_velocity_1e5_m_per_s": 5.84, "resistivity_times_mean_free_path_1e-16_ohm_m2": 42.1, "lowest_plasma_frequency_eV": 2.5, "highest_plasma_frequency_eV": 2.76, "resistivity_times_mean_free_path_along_best_axis_1e-16_ohm_m2": 38.0, "resistivity_times_mean_free_path_along_worst_axis_1e-16_ohm_m2": 47.8}, "ground_state": {"method": "r²SCAN+rVV10", "program": "dft", "energy_above_hull_meV_per_atom": 29, "magnetic_order": "none"}, "notes_on_the_results": {"notes": ["The plasma frequency is 2.76 eV along b, 2.62 at 13° from the normal to the ab plane and 2.50 at 13° from a, with a root mean square of 2.63. On their own k-mesh, these sums have 0.24 states per eV and atom at the Fermi level.", "The resistivity times λ is 38.0 × 10⁻¹⁶ Ω m² along b, 41.5 at 13° from the normal to the ab plane and 47.8 at 13° from a, with a harmonic mean of 42.1."]}, "run_times": {"this_property": ["r²SCAN+rVV10 single point with band energies, 11 runs (12 atoms, 144 k-points): from 22 s (bands at 69 k-points) to 1.9 min (bands at 1,352 k-points) on 16 vCPUs (AMD EPYC), summing to 12 min.", "BoltzTraP2, band interpolation and Boltzmann transport, 4 runs (12 atoms, 4 bands): from 4 s (69 irreducible k-points) to 8 s (1,171 irreducible k-points) on 4 vCPUs (AMD EPYC), summing to 21 s.", "BoltzTraP2, band interpolation and Boltzmann transport (12 atoms, 4 bands, 4,057 irreducible k-points): 35 s on 32 vCPUs (AMD EPYC).", "Together these used 3.7 vCPU-hours."]}}